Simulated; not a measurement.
{"subject": "Diffusion of the Ti interstitial along the Σ5 (001) twist boundary of TiN (rock salt)", "series": ["Interstitials diffusing along the Σ5 (001) twist boundary of TiN (rock salt), in which the moving element changes", "Diffusion of the Ti interstitial along grain boundaries of TiN (rock salt), in which the boundary changes"], "method": "Plane-wave PAW r²SCAN, at a cutoff of 510 eV, with no spin–orbit coupling, zero-point energy, tunnelling or entropy. The periodic cell has 232 sites and one defect, 9.5 Å from its images. Its size is fixed, as are the atoms at its second boundary, 13.0 Å away. The perfect crystal's cell has 128 sites, and meshes that are about as dense. The perfect crystal's lowest form was also relaxed in r²SCAN in a cell of 432 sites. That changes its lowest energy by -0.22 eV in r²SCAN, and the segregation energies count from there. PBEsol and RPBE take r²SCAN's change. The perfect crystal's barriers are still the smaller cell's. A learned potential proposed the defect's forms and the hops between them, some of several atoms at once, within about 4.5 Å of the boundary. An optimiser of ours then relaxed on r²SCAN's forces the forms that might be lowest, and the forms and saddles of the lowest routes, aiming at 0.03 eV/Å, on 4 k-points and with a Gaussian smearing of 0.25 eV. Those runs had no spin. Hops in which atoms pass from site to site in a ring round the cell were left out. Each relaxed hop was traced from end to end, in steps that move no atom by more than about 1 Å, so a short one may have no points but its ends and its top. No frequencies were calculated. Each energy is a single point on 26 k-points, with a search for lower electronic states, extrapolated from a smearing of 0.15 eV. There the program solves a few k-points and interpolates to the rest, and the search's trials take a coarser mesh. The other methods are such single points on r²SCAN's deciding structures, on 26 k-points, scaled to their own volume of TiN: PBEsol (480 eV, lengths × 0.9931) and RPBE (480 eV, lengths × 1.01). Lengths, charges and moments are r²SCAN's. A route is a chain of hops that carries the defect on without end, at least partly along the named direction, and its migration barrier is its highest point over that defect's lowest form. Of the host's atoms only Ti was sent from site to site, so forms and routes with antisites weren't sought, though any that turned up count. They could raise or lower the barrier. The clean boundary has the crystal's composition, and a strongly bound defect may mean that a real one doesn't. Each migration barrier counts from the lowest state in its own cell, so where the boundary binds the mover it can have a higher one than the crystal and still carry more.", "known_errors": "In random cases without a gap, a second search, twice as hard and on another potential, changed the easiest direction's value by 0.03 eV on average (2% of the mean value), and by over 0.1 eV in 4 of 32, and the other direction's by 0.02 eV on average (1% of the mean value), and by over 0.1 eV in 3 of 32. In tests, mostly of metals' grain boundaries, a new search in a cell of about twice the area changed the easiest direction's value by 0.15 eV on average (8% of the mean value), and by over 0.1 eV in 7 of 12, and the other direction's by 0.13 eV on average (6% of the mean value), and by over 0.1 eV in 3 of 11. One ordered boundary or interface at 0 K isn't a real one, which is more disordered and has many routes. ", "lab_check": "Too few measurements could be compared to pass or fail our migration barriers in conducting compounds. The mean error of r²SCAN was 1.56 eV for 3 loosely measured activation energies of guests in films of TiN (205% of their size, with all of ours too high). Such measurements disagree widely, and a film may have open gaps between its grains.", "clean_boundary": {"method": "r²SCAN", "crystal": "rock salt", "sigma": 5, "disorientation_deg": 36.87, "energy_J_m2": 2.335, "excess_volume_A": 0.51, "roomiest_hole_radius_A": 2.26, "roomiest_hole_radius_in_the_bulk_A": 1.83, "repeat_in_coincidence_cells": 1, "found_by": "A search of 3,110 trials on interatomic potentials, ranked by the learned PET-MAD, varied the grains' slide, the boundary's number of atoms and its repeat, at the crystal's composition. r²SCAN relaxed the lowest candidates, and this is the lowest of those that ended soundly, or the simplest that ties with it.", "parted_faces": "That work of separation is to the faces that its cut leaves. "}, "in_the_perfect_crystal": [{"defect": "the Ti interstitial", "searched": {"PET-MAD": {"starts": 39, "forms": 3, "paths": 180}, "r²SCAN": {"forms": 3, "paths": 6, "further_tops_looked_at": 12}}, "forms": [{"form": "A", "Ti_atom_farthest_off_a_site": {"neighbours_A": {"N": [1.9, 1.9, 1.9, 1.91], "Ti": [2.27, 2.28, 2.28, 2.28]}, "next_atom_beyond_those_A": 3.55, "Voronoi_volume_A3": 7.6, "from_the_nearest_Ti_site_A": 1.82, "Bader_charge_e": 1.38}, "host_atoms_well_off_their_sites": 1, "over_the_lowest_form_eV": {"r²SCAN": 0.0}}, {"form": "B", "Ti_atom_farthest_off_a_site": {"neighbours_A": {"N": [1.92, 1.92, 1.92], "Ti": [1.95]}, "next_atom_beyond_those_A": 2.47, "Voronoi_volume_A3": 9.2, "from_the_nearest_Ti_site_A": 0.98, "Bader_charge_e": 1.12, "moment_muB": 0.16}, "host_atoms_well_off_their_sites": 2, "over_the_lowest_form_eV": {"r²SCAN": 0.07}}], "main_hops": [{"hop": 1, "between_forms": ["A", "B"], "atoms_that_move_A": [["Ti", 0.85]], "Ti_at_the_top": {"neighbours_A": {"N": [1.9, 1.9, 1.91, 2.13], "Ti": [2.09, 2.34, 2.36, 2.36]}, "next_atom_beyond_those_A": 3.25, "Voronoi_volume_A3": 8.2, "Bader_charge_e": 1.27}, "top_over_its_two_ends_eV": {"r²SCAN": [0.16, 0.09]}, "top_over_the_lowest_form_eV": {"r²SCAN": 0.16}}], "lowest_route_in_any_direction": {"hops_in_a_repeat": 4, "repeat_A": 5.98, "highest_hop": 1, "migration_barrier_eV": {"r²SCAN": 0.16, "PBEsol": 0.09, "RPBE": 0.15}}}], "at_the_boundary": [{"defect": "the Ti interstitial", "searched": {"PET-MAD": {"starts": 127, "forms": 20, "paths": 99}, "r²SCAN": {"forms": 6, "paths": 2, "further_tops_looked_at": 5}}, "forms": [{"form": "A", "Ti_atom_farthest_off_a_site": {"height_A": 0.47, "neighbours_A": {"N": [1.92, 2.18, 2.18, 2.18, 2.18]}, "next_atom_beyond_those_A": 2.78, "Voronoi_volume_A3": 10.6, "from_the_nearest_Ti_site_A": 2.64, "Bader_charge_e": 1.56}, "host_atoms_well_off_their_sites": 1, "over_the_lowest_form_eV": {"r²SCAN": 0.0}}, {"form": "B", "Ti_atom_farthest_off_a_site": {"height_A": 0.24, "neighbours_A": {"N": [1.91, 2.18, 2.18, 2.18, 2.18]}, "next_atom_beyond_those_A": 2.78, "Voronoi_volume_A3": 10.6, "from_the_nearest_Ti_site_A": 2.48, "Bader_charge_e": 1.56}, "host_atoms_well_off_their_sites": 1, "over_the_lowest_form_eV": {"r²SCAN": 0.11}}, {"form": "C", "Ti_atom_farthest_off_a_site": {"height_A": 0.47, "neighbours_A": {"N": [1.91, 2.15, 2.15, 2.19, 2.2]}, "next_atom_beyond_those_A": 2.77, "Voronoi_volume_A3": 10.5, "from_the_nearest_Ti_site_A": 2.64, "Bader_charge_e": 1.59}, "host_atoms_well_off_their_sites": 2, "over_the_lowest_form_eV": {"r²SCAN": 0.27}}, {"form": "D", "Ti_atom_farthest_off_a_site": {"height_A": 0.44, "neighbours_A": {"N": [2.13, 2.13, 2.2, 2.2]}, "next_atom_beyond_those_A": 2.75, "Voronoi_volume_A3": 12.5, "from_the_nearest_Ti_site_A": 2.6, "Bader_charge_e": 1.09, "moment_muB": 0.34}, "host_atoms_well_off_their_sites": 2, "over_the_lowest_form_eV": {"r²SCAN": 1.11}}, {"form": "E", "antisites": ["Ti on N"], "atoms_between_sites": ["N"], "Ti_atom_farthest_off_a_site": {"height_A": 1.38, "neighbours_A": {"N": [1.83]}, "next_atom_beyond_those_A": 2.43, "Voronoi_volume_A3": 11.8, "from_the_nearest_Ti_site_A": 2.26, "Bader_charge_e": 0.12}, "host_atoms_well_off_their_sites": 2, "over_the_lowest_form_eV": {"r²SCAN": 3.67}}, {"form": "F", "Ti_atom_farthest_off_a_site": {"height_A": 1.62, "neighbours_A": {"N": [1.83]}, "next_atom_beyond_those_A": 2.43, "Voronoi_volume_A3": 11.8, "from_the_nearest_Ti_site_A": 2.19, "Bader_charge_e": 0.12}, "host_atoms_well_off_their_sites": 2, "over_the_lowest_form_eV": {"r²SCAN": 3.8}}], "main_hops": [{"hop": 1, "between_forms": ["B", "A"], "atoms_that_move_A": [["Ti", 2.33], ["Ti", 2.33], ["N", 0.88], ["N", 0.88]], "Ti_at_the_top": {"height_A": 0.25, "neighbours_A": {"N": [2.01, 2.02, 2.17]}, "next_atom_beyond_those_A": 2.42, "Voronoi_volume_A3": 11.8, "Bader_charge_e": 1.1}, "top_over_its_two_ends_eV": {"r²SCAN": [2.16, 2.28]}, "top_over_the_lowest_form_eV": {"r²SCAN": 2.28}}], "lowest_route_along_[310]": {"hops_in_a_repeat": 2, "repeat_A": {"[310]": 6.69, "[-130]": 6.69}, "highest_hop": 1, "migration_barrier_eV": {"r²SCAN": 2.28, "PBEsol": 2.65, "RPBE": 2.24}}, "lowest_route_along_[-130]": {"hops_in_a_repeat": 2, "repeat_A": {"[310]": 6.69, "[-130]": 6.69}, "highest_hop": 1, "migration_barrier_eV": {"r²SCAN": 2.28, "PBEsol": 2.65, "RPBE": 2.24}}}], "result": {"in the perfect crystal": {"migration_barrier_eV": {"r²SCAN": 0.16, "PBEsol": 0.09, "RPBE": 0.15}}, "along [310]": {"migration_barrier_eV": {"r²SCAN": 2.28, "PBEsol": 2.65, "RPBE": 2.24}}, "along [-130]": {"migration_barrier_eV": {"r²SCAN": 2.28, "PBEsol": 2.65, "RPBE": 2.24}}, "segregation_energy_eV_negative_if_bound": {"r²SCAN": -9.08, "PBEsol": -9.61, "RPBE": -8.5}, "easiest_top_over_the_lowest_state_in_the_perfect_crystal_eV": {"r²SCAN": -6.81, "PBEsol": -6.96, "RPBE": -6.26}, "easiest_direction_less_the_perfect_crystal_eV": {"r²SCAN": 2.12, "PBEsol": 2.56, "RPBE": 2.09}, "agreement": "The methods agree on the sign. In r²SCAN, PBEsol and RPBE the migration barrier is higher along the boundary. They span 0.47 eV, or 18% of the largest.", "with_the_segregation_energy_counted": {"about": "That difference plus the segregation energy is the change in the activation energy of the flux that this defect carries, while it's dilute and in equilibrium with the perfect crystal. A strongly bound one soon fills its sites, and then gains less. Another defect may carry more.", "easiest_direction_less_the_perfect_crystal_eV": {"r²SCAN": -6.96, "PBEsol": -7.05, "RPBE": -6.42}, "agreement": "The methods agree on the sign. In r²SCAN, PBEsol and RPBE that flux has a lower activation energy along the boundary. They span 0.63 eV, or 9% of the largest."}, "log10_rates": {"about": "The common logarithm of (kT/h) exp(−E/kT), per second, with that migration barrier as E. The prefactor is assumed, and entropies and correlation are left out, so it may be off by a few powers of ten. It's for a defect that is already there.", "at_100_C": {"easiest direction": {"r²SCAN": -17.9, "PBEsol": -22.9, "RPBE": -17.4, "spread": 5.5}, "perfect crystal": {"r²SCAN": 10.7, "PBEsol": 11.7, "RPBE": 10.9, "spread": 1.0}}, "at_400_C": {"easiest direction": {"r²SCAN": -3.9, "PBEsol": -6.7, "RPBE": -3.6, "spread": 3.1}, "perfect crystal": {"r²SCAN": 11.9, "PBEsol": 12.5, "RPBE": 12.0, "spread": 0.6}}}}, "structures": {"of": "the Ti interstitial, at the boundary, relaxed in r²SCAN", "cell_A": [[6.6917, 6.6917, 0.0], [-6.6917, 6.6917, 0.0], [0.0, 0.0, 25.5647]], "boundary_at_z_A": 12.78, "symbols": "N N N N N N N N Ti Ti Ti Ti Ti Ti Ti Ti N N N N N N N N N N N N N N N N N N N N N N N N N N N N N N N N N N N N N N N N N N N N N N N N N N N N N N N N N N N N N N N N N N N N N N N N N N N N N N N N N N N N N N N N N N N N N N N N N N N N N N N N N N N N Ti Ti Ti Ti Ti Ti Ti Ti Ti Ti Ti Ti Ti Ti Ti Ti Ti Ti Ti Ti Ti Ti Ti Ti Ti Ti Ti Ti Ti Ti Ti Ti Ti Ti Ti Ti Ti Ti Ti Ti Ti Ti Ti Ti Ti Ti Ti Ti Ti Ti Ti Ti Ti Ti Ti Ti Ti Ti Ti Ti Ti Ti Ti Ti Ti Ti Ti Ti Ti Ti Ti Ti Ti Ti Ti Ti Ti Ti Ti Ti Ti Ti Ti Ti Ti Ti Ti Ti Ti Ti Ti Ti Ti Ti Ti Ti Ti Ti Ti Ti Ti Ti Ti Ti Ti Ti Ti Ti Ti", "lowest_form_A": [[5.81, 4.45, 25.47], [4.45, 0.88, 25.47], [2.24, 5.81, 25.47], [0.88, 2.24, 25.47], [5.81, 11.14, 25.47], [4.45, 7.57, 25.47], [2.24, 12.5, 25.47], [0.88, 8.94, 25.47], [2.42, 1.08, 25.5], [5.61, 2.42, 25.5], [1.08, 4.27, 25.5], [4.27, 5.61, 25.5], [2.42, 7.77, 25.5], [5.61, 9.11, 25.5], [1.08, 10.96, 25.5], [4.27, 12.3, 25.5], [5.35, 2.67, 2.02], [4.02, 5.35, 2.02], [1.34, 4.02, 2.02], [2.67, 1.34, 2.02], [0.0, -0.0, 2.08], [3.35, 3.34, 4.13], [0.67, 2.01, 4.13], [4.68, 0.67, 4.14], [6.02, 4.68, 4.13], [2.01, 6.02, 4.14], [0.0, 0.0, 6.25], [1.34, 4.02, 6.25], [5.36, 2.67, 6.25], [2.67, 1.34, 6.25], [4.02, 5.35, 6.25], [6.02, 4.68, 8.34], [2.01, 6.02, 8.37], [0.67, 2.02, 8.34], [4.69, 0.67, 8.37], [3.35, 3.34, 8.35], [0.0, 0.0, 10.4], [1.32, 4.02, 10.5], [2.67, 1.36, 10.46], [5.37, 2.67, 10.5], [4.02, 5.33, 10.46], [0.69, 2.06, 12.56], [2.2, 5.8, 12.63], [4.49, 0.9, 12.63], [6.01, 4.64, 12.56], [2.02, 0.7, 14.88], [0.7, 4.66, 14.83], [4.68, 5.99, 14.88], [5.99, 2.04, 14.83], [3.35, 3.35, 14.9], [0.0, 0.0, 17.04], [5.35, 4.01, 16.98], [2.67, 5.36, 16.97], [1.34, 2.68, 16.98], [4.02, 1.34, 16.97], [3.35, 3.35, 19.09], [2.01, 0.67, 19.1], [4.68, 6.02, 19.1], [6.02, 2.01, 19.08], [0.67, 4.68, 19.08], [1.34, 2.68, 21.2], [4.02, 1.34, 21.2], [5.36, 4.02, 21.2], [2.67, 5.36, 21.2], [0.0, 0.0, 21.22], [3.35, 3.35, 23.28], [4.67, 6.0, 23.32], [6.0, 2.02, 23.31], [2.02, 0.7, 23.32], [0.7, 4.67, 23.31], [5.35, 9.36, 2.02], [4.02, 12.04, 2.02], [1.34, 10.71, 2.02], [2.67, 8.04, 2.02], [0.0, 6.69, 2.08], [3.35, 10.04, 4.13], [0.68, 8.7, 4.14], [4.68, 7.36, 4.13], [6.02, 11.37, 4.14], [2.01, 12.71, 4.13], [0.0, 6.69, 6.24], [1.34, 10.71, 6.25], [5.35, 9.36, 6.25], [2.67, 8.03, 6.25], [4.02, 12.05, 6.25], [6.02, 11.38, 8.37], [2.02, 12.71, 8.34], [0.68, 8.7, 8.37], [4.68, 7.36, 8.34], [3.35, 10.04, 8.35], [0.0, 6.69, 10.43], [1.37, 10.71, 10.46], [2.67, 8.01, 10.5], [5.33, 9.36, 10.46], [4.02, 12.06, 10.5], [0.9, 8.89, 12.63], [2.06, 12.7, 12.56], [4.64, 7.38, 12.56], [5.8, 11.18, 12.63], [2.04, 7.39, 14.83], [0.7, 11.37, 14.88], [4.66, 12.68, 14.83], [5.99, 8.71, 14.88], [3.35, 10.04, 14.9], [0.0, 6.69, 16.95], [5.36, 10.71, 16.97], [2.68, 12.05, 16.98], [1.34, 9.36, 16.97], [4.01, 8.03, 16.98], [3.35, 10.04, 19.09], [2.01, 7.36, 19.08], [4.69, 12.71, 19.08], [6.02, 8.7, 19.1], [0.68, 11.37, 19.1], [1.34, 9.36, 21.19], [4.02, 8.03, 21.2], [5.36, 10.71, 21.2], [2.68, 12.05, 21.2], [0.0, 6.69, 21.2], [3.35, 10.04, 23.28], [4.67, 12.69, 23.31], [5.99, 8.72, 23.32], [2.02, 7.39, 23.31], [0.7, 11.36, 23.32], [6.02, 4.71, 2.02], [1.98, 6.02, 2.01], [4.71, 0.67, 2.02], [0.68, 1.98, 2.02], [3.35, 3.34, 2.13], [1.33, 4.03, 4.11], [5.37, 2.66, 4.11], [4.04, 5.37, 4.12], [2.66, 1.32, 4.12], [0.0, 0.0, 4.17], [4.69, 0.67, 6.25], [2.01, 6.02, 6.25], [3.35, 3.34, 6.23], [6.03, 4.68, 6.25], [0.67, 2.01, 6.25], [0.0, -0.0, 8.34], [5.37, 2.66, 8.38], [1.33, 4.03, 8.38], [2.68, 1.34, 8.37], [4.01, 5.35, 8.37], [3.35, 3.35, 10.39], [0.66, 2.08, 10.43], [4.74, 0.7, 10.51], [1.95, 5.99, 10.51], [6.03, 4.61, 10.43], [1.07, 4.19, 12.6], [5.63, 2.5, 12.6], [2.49, 1.24, 12.5], [5.38, 4.08, 14.93], [4.07, 1.31, 14.87], [2.62, 5.38, 14.87], [1.31, 2.61, 14.93], [0.0, 0.0, 15.12], [3.35, 3.35, 16.95], [2.04, 0.7, 17.0], [6.0, 2.02, 16.95], [0.69, 4.68, 16.95], [4.65, 6.0, 17.0], [1.34, 2.68, 19.08], [5.36, 4.01, 19.08], [0.0, 0.0, 19.11], [2.67, 5.36, 19.08], [4.02, 1.34, 19.08], [4.66, 6.0, 21.21], [0.7, 4.67, 21.21], [6.0, 2.03, 21.21], [2.03, 0.7, 21.21], [3.35, 3.35, 21.22], [0.0, 0.0, 23.19], [1.32, 2.62, 23.29], [2.62, 5.38, 23.29], [4.07, 1.32, 23.29], [5.38, 4.07, 23.29], [6.02, 11.4, 2.02], [1.98, 12.71, 2.02], [4.71, 7.37, 2.02], [0.67, 8.67, 2.02], [3.35, 10.04, 2.13], [1.33, 10.72, 4.12], [5.37, 9.35, 4.12], [4.03, 12.06, 4.11], [2.66, 8.02, 4.11], [0.0, 6.69, 4.18], [4.68, 7.35, 6.25], [2.01, 12.72, 6.25], [3.35, 10.04, 6.23], [6.02, 11.38, 6.25], [0.67, 8.7, 6.25], [0.0, 6.69, 8.3], [5.35, 9.37, 8.37], [1.34, 10.7, 8.37], [2.67, 8.02, 8.38], [4.03, 12.06, 8.38], [3.35, 10.04, 10.39], [0.7, 8.64, 10.5], [4.62, 7.35, 10.43], [2.08, 12.72, 10.43], [6.0, 11.44, 10.51], [4.19, 12.32, 12.61], [1.24, 10.9, 12.5], [5.46, 9.18, 12.5], [2.5, 7.76, 12.6], [5.38, 10.76, 14.87], [4.08, 8.01, 14.93], [2.61, 12.07, 14.93], [1.31, 9.31, 14.87], [0.0, 6.69, 14.95], [3.35, 10.04, 16.95], [2.02, 7.38, 16.95], [6.0, 8.73, 17.0], [0.7, 11.34, 17.0], [4.68, 12.69, 16.95], [1.34, 9.36, 19.08], [5.36, 10.72, 19.08], [0.0, 6.69, 19.08], [2.68, 12.05, 19.08], [4.02, 8.03, 19.09], [4.67, 12.69, 21.21], [0.7, 11.35, 21.21], [6.0, 8.72, 21.21], [2.03, 7.39, 21.21], [3.35, 10.04, 21.22], [0.0, 6.69, 23.18], [1.32, 9.31, 23.29], [2.62, 12.07, 23.29], [4.07, 8.01, 23.29], [5.38, 10.76, 23.29], [4.21, 5.45, 12.5], [6.69, 6.69, 12.32]], "top_of_the_easiest_route_A": [[5.81, 4.45, 25.47], [4.45, 0.88, 25.47], [2.24, 5.81, 25.47], [0.88, 2.24, 25.47], [5.81, 11.14, 25.47], [4.45, 7.57, 25.47], [2.24, 12.5, 25.47], [0.88, 8.94, 25.47], [2.42, 1.08, 25.5], [5.61, 2.42, 25.5], [1.08, 4.27, 25.5], [4.27, 5.61, 25.5], [2.42, 7.77, 25.5], [5.61, 9.11, 25.5], [1.08, 10.96, 25.5], [4.27, 12.3, 25.5], [5.33, 2.68, 2.03], [4.0, 5.36, 2.02], [1.32, 4.04, 2.03], [2.66, 1.36, 2.02], [-0.02, 0.02, 2.09], [3.32, 3.37, 4.14], [0.64, 2.04, 4.14], [4.65, 0.7, 4.15], [5.99, 4.7, 4.15], [1.98, 6.05, 4.15], [-0.04, 0.04, 6.26], [1.29, 4.06, 6.26], [5.31, 2.71, 6.26], [2.63, 1.37, 6.26], [3.97, 5.39, 6.26], [5.96, 4.73, 8.37], [1.95, 6.08, 8.38], [0.62, 2.06, 8.37], [4.62, 0.72, 8.39], [3.28, 3.4, 8.34], [-0.05, 0.04, 10.43], [1.26, 4.08, 10.5], [2.58, 1.36, 10.48], [5.22, 2.76, 10.5], [3.94, 5.43, 10.46], [0.84, 2.24, 12.6], [2.16, 5.93, 12.6], [4.32, 0.95, 12.67], [5.75, 4.53, 12.59], [2.06, 0.64, 14.81], [0.79, 4.57, 14.8], [4.76, 5.95, 14.82], [6.14, 1.85, 14.9], [3.52, 3.23, 14.73], [0.06, -0.06, 16.95], [5.43, 3.95, 16.94], [2.76, 5.28, 16.93], [1.41, 2.61, 16.92], [4.09, 1.27, 16.95], [3.41, 3.29, 19.04], [2.06, 0.62, 19.06], [4.74, 5.97, 19.06], [6.08, 1.96, 19.07], [0.73, 4.63, 19.07], [1.38, 2.64, 21.17], [4.06, 1.3, 21.18], [5.4, 3.98, 21.17], [2.72, 5.32, 21.18], [0.04, -0.04, 21.18], [3.38, 3.32, 23.25], [4.7, 5.97, 23.3], [6.02, 1.99, 23.3], [2.05, 0.67, 23.3], [0.73, 4.64, 23.3], [5.33, 9.38, 2.03], [4.0, 12.05, 2.03], [1.32, 10.73, 2.03], [2.66, 8.05, 2.03], [-0.02, 6.71, 2.1], [3.32, 10.06, 4.14], [0.64, 8.73, 4.16], [4.65, 7.39, 4.15], [5.99, 11.4, 4.15], [1.98, 12.74, 4.15], [-0.04, 6.73, 6.28], [1.3, 10.75, 6.26], [5.31, 9.4, 6.26], [2.63, 8.07, 6.26], [3.98, 12.08, 6.27], [5.96, 11.43, 8.4], [1.96, 12.75, 8.37], [0.6, 8.75, 8.4], [4.63, 7.41, 8.37], [3.3, 10.08, 8.38], [-0.08, 6.8, 10.57], [1.27, 10.76, 10.52], [2.62, 8.1, 10.51], [5.3, 9.41, 10.5], [3.98, 12.08, 10.51], [1.11, 9.08, 12.75], [2.25, 12.42, 12.64], [4.46, 7.62, 12.64], [5.8, 11.13, 12.65], [2.12, 7.31, 14.88], [0.75, 11.29, 14.81], [4.74, 12.62, 14.82], [6.06, 8.66, 14.82], [3.41, 9.98, 14.83], [0.08, 6.62, 17.01], [5.42, 10.65, 16.95], [2.74, 11.99, 16.95], [1.41, 9.3, 16.97], [4.09, 7.97, 16.96], [3.4, 9.99, 19.07], [2.07, 7.31, 19.08], [4.74, 12.66, 19.07], [6.08, 8.65, 19.07], [0.73, 11.33, 19.06], [1.38, 9.33, 21.18], [4.06, 7.99, 21.18], [5.4, 10.67, 21.18], [2.72, 12.01, 21.18], [0.04, 6.65, 21.2], [3.38, 10.01, 23.26], [4.7, 12.66, 23.3], [6.02, 8.68, 23.3], [2.05, 7.36, 23.3], [0.73, 11.33, 23.3], [6.0, 4.72, 2.02], [1.97, 6.03, 2.02], [4.69, 0.69, 2.02], [0.66, 2.0, 2.02], [3.33, 3.36, 2.14], [1.29, 4.06, 4.12], [5.34, 2.68, 4.13], [4.0, 5.39, 4.12], [2.63, 1.35, 4.12], [-0.03, 0.02, 4.19], [4.64, 0.7, 6.28], [1.96, 6.07, 6.27], [3.3, 3.38, 6.23], [5.98, 4.72, 6.26], [0.62, 2.05, 6.26], [-0.05, 0.04, 8.33], [5.28, 2.72, 8.4], [1.26, 4.09, 8.39], [2.61, 1.38, 8.4], [3.97, 5.41, 8.4], [4.49, 2.96, 12.54], [0.63, 2.01, 10.48], [4.61, 0.74, 10.49], [1.91, 6.1, 10.51], [5.94, 4.76, 10.47], [4.22, 5.7, 12.54], [1.12, 4.29, 12.59], [6.24, 1.28, 13.02], [2.32, 1.02, 12.6], [5.47, 4.04, 14.82], [4.08, 1.23, 14.86], [2.74, 5.29, 14.81], [1.35, 2.58, 14.82], [0.06, -0.05, 14.97], [3.44, 3.27, 16.89], [2.09, 0.64, 16.94], [6.08, 1.94, 16.92], [0.77, 4.59, 16.95], [4.73, 5.95, 16.95], [1.39, 2.62, 19.05], [5.41, 3.97, 19.06], [0.06, -0.05, 19.07], [2.74, 5.3, 19.06], [4.07, 1.29, 19.06], [4.7, 5.96, 21.18], [0.74, 4.62, 21.19], [6.04, 1.99, 21.19], [2.07, 0.66, 21.18], [3.39, 3.3, 21.19], [0.04, -0.03, 23.16], [1.34, 2.6, 23.28], [2.66, 5.34, 23.28], [4.1, 1.28, 23.28], [5.4, 4.05, 23.28], [6.0, 11.41, 2.02], [1.96, 12.72, 2.03], [4.69, 7.38, 2.02], [0.66, 8.69, 2.02], [3.33, 10.05, 2.13], [1.3, 10.75, 4.12], [5.34, 9.38, 4.12], [4.0, 12.08, 4.13], [2.62, 8.04, 4.12], [-0.03, 6.72, 4.19], [4.64, 7.4, 6.26], [1.97, 12.75, 6.26], [3.3, 10.07, 6.26], [5.98, 11.41, 6.27], [0.62, 8.74, 6.29], [-0.07, 6.76, 8.37], [5.32, 9.41, 8.4], [1.26, 10.76, 8.4], [2.61, 8.06, 8.4], [3.99, 12.1, 8.4], [3.29, 10.1, 10.38], [0.62, 8.8, 10.47], [4.67, 7.43, 10.47], [1.93, 12.71, 10.48], [5.97, 11.43, 10.53], [4.28, 12.33, 12.64], [0.96, 11.0, 12.65], [5.63, 9.14, 12.6], [2.52, 7.82, 12.58], [5.4, 10.7, 14.86], [4.14, 7.94, 14.88], [2.67, 12.0, 14.85], [1.46, 9.27, 14.89], [0.18, 6.5, 15.0], [3.42, 9.99, 16.95], [2.1, 7.32, 16.98], [6.07, 8.67, 16.95], [0.75, 11.29, 16.93], [4.74, 12.64, 16.93], [1.39, 9.32, 19.06], [5.41, 10.66, 19.06], [0.06, 6.64, 19.09], [2.73, 12.0, 19.07], [4.08, 7.98, 19.06], [4.7, 12.65, 21.19], [0.74, 11.32, 21.19], [6.04, 8.68, 21.19], [2.07, 7.35, 21.19], [3.39, 10.0, 21.2], [0.04, 6.66, 23.17], [1.34, 9.29, 23.28], [2.65, 12.04, 23.27], [4.1, 7.98, 23.28], [5.4, 10.74, 23.28], [3.2, 3.43, 10.37]]}, "run_times": ["search for forms and paths on the learned potential PET-MAD (233 atoms): 2,829 s on 16 vCPUs (AMD EPYC).", "r²SCAN relaxations of forms, paths and saddles in the DFT code, 8 runs (233 atoms): 27 to 163 s each on one H100.", "force constants on the learned potential PET-MAD, from which DFT's optimiser starts, 6 runs (233 atoms): 74 to 179 s each on 8 vCPUs (AMD EPYC, Intel Xeon).", "search for forms and paths on the learned potential PET-MAD, 18 runs (129 to 233 atoms): 2 to 2,680 s each on 8 vCPUs (AMD EPYC, Intel Xeon).", "r²SCAN single point, with a search for lower electronic states, in the DFT code, 14 runs (129 to 433 atoms): 37 to 153 s each on one H100.", "PBEsol stresses of the perfect crystal, for its lattice, in the DFT code (2 atoms): 5 s on 16 vCPUs (AMD EPYC).", "PBEsol single point, with a search for lower electronic states, in the DFT code, 5 runs (129 to 233 atoms): 23 to 42 s each on one H100.", "RPBE stresses of the perfect crystal, for its lattice, in the DFT code (2 atoms): 5 s on 16 vCPUs (AMD EPYC).", "RPBE single point, with a search for lower electronic states, in the DFT code, 5 runs (129 to 233 atoms): 22 to 42 s each on one H100.", "r²SCAN relaxations of forms, paths and saddles in the DFT code, 17 runs (129 atoms): 213 to 5,205 s each on 8 vCPUs (AMD EPYC, AMD EPYC 9755).", "r²SCAN single point, with a search for lower electronic states, in the DFT code (128 atoms): 316 s on 16 vCPUs (AMD EPYC).", "PBEsol single point, with a search for lower electronic states, in the DFT code (128 atoms): 151 s on 16 vCPUs (AMD EPYC).", "RPBE single point, with a search for lower electronic states, in the DFT code (128 atoms): 141 s on 16 vCPUs (AMD EPYC).", "r²SCAN relaxation (129 atoms): 220 s on 8 vCPUs (AMD EPYC 9755).", "r²SCAN relaxation (433 atoms): 22 s on one H100."]}